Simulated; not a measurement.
{"formula": "Sc4C3", "space_group": "I-43d", "property": "Raman spectrum", "method": {"name": "harmonic modes at Γ, from force constants, Born charges and Raman tensors by perturbation theory in r²SCAN, with Placzek's formula for a powder's areas at 532 nm and 300 K, off resonance", "program": "The DFT code, with our own scripts for the modes, their symmetries and their areas", "known_error": "In our tests on 40 insulators, half of 110 measured Raman lines were met within 1.4%, and nine in ten within 7%."}, "notes": ["Strongest means of largest area. Widths aren't calculated, and a narrow line may stand taller.", "Stability away from Γ wasn't calculated.", "The remaining notes are on the crystal's structure and ground state.", "In an intermetallic compound, boride, carbide or silicide of a transition metal, the gap in r²SCAN can be too wide as well as too narrow."], "caution": "Some of these results are doubtful; see the notes after them.", "structure": {"cell": {"a": 7.203}, "sites": [["Sc", "16c", 0.0491, 0.0491, 0.0491], ["C", "12a", 0.375, 0, 0.25]], "relaxed_in": "r²SCAN", "starting_structure": "a calculated one from the Materials Project"}, "values": {"lines_allowed_by_symmetry": 9, "strongest_line_cm-1": null, "strongest_line_percent_of_area": null, "strongest_line_efficiency_1e-9_per_cm_per_sr": null, "total_efficiency_1e-9_per_cm_per_sr": null, "lines": [{"frequency_cm-1": 154, "symmetry": "T2", "area_percent_of_strongest": null, "kinetic_energy_and_motion": "Sc 70%, C 30%"}, {"frequency_cm-1": 174, "symmetry": "E", "area_percent_of_strongest": null, "kinetic_energy_and_motion": "Sc 58%, C 42%"}, {"frequency_cm-1": 210, "symmetry": "A1", "area_percent_of_strongest": null, "kinetic_energy_and_motion": "Sc 100%"}, {"frequency_cm-1": 324, "symmetry": "T2", "area_percent_of_strongest": null, "kinetic_energy_and_motion": "Sc 51%, C 49%"}, {"frequency_cm-1": 332, "symmetry": "E", "area_percent_of_strongest": null, "kinetic_energy_and_motion": "Sc 69%, C 31%"}, {"frequency_cm-1": 484, "symmetry": "T2", "area_percent_of_strongest": null, "kinetic_energy_and_motion": "C 90%; stretches Sc–C"}, {"frequency_cm-1": 594, "symmetry": "T2", "area_percent_of_strongest": null, "kinetic_energy_and_motion": "C 97%; stretches Sc–C"}], "other_lines_cm-1": [188, 412], "optical_modes_by_where_symmetry_allows_them": {"Raman": "A1 + 3E", "Raman and infrared": "5T2", "neither Raman nor infrared": "2A2 + 5T1"}, "mean_electronic_permittivity": 16.21}, "ground_state": {"method": "r²SCAN", "program": "dft", "energy_above_hull_meV_per_atom": 0, "magnetic_order": "none"}, "notes_on_the_results": {"notes": ["Of the 9 lines, 7 are described in full.", "In r²SCAN the least direct gap is only 0.58 eV, which is too small for us to rely on a response of third order. So the lines' areas are unsettled, and nothing that rests on them counts as a value.", "By the unsettled areas, the line of largest area, at 210 cm⁻¹ and of symmetry A1, has an efficiency of 61696 × 10⁻⁹ per cm and steradian, and 72% of the area of all the transverse lines. Together, they have 85113 in the same unit.", "With a least direct gap of only 0.58 eV in r²SCAN, the Raman strengths are rough, and in our test a gap of 1.2 eV gave ZnO the wrong strongest line. They grow fast as a gap narrows, so any error in the gap shows in them, and a laser of 2.33 eV that is near the real gap, or above it, gives other strengths, by resonance.", "Polar modes are given at their transverse frequencies, with only the Raman area that is scattered near those. Their longitudinal and oblique waves scatter at other frequencies, up to 660 cm⁻¹, and are left out of the lines, the total and the shares."]}, "run_times": {"this_property": ["r²SCAN DFPT Γ-point phonons, permittivity and Born charges with their ground state (14 atoms, 6×6×6 k-mesh, 8×8×8 k-mesh for the field's response in a reduced basis): 5.0 min on 16 vCPUs (Intel Xeon).", "r²SCAN DFPT Raman tensors and χ⁽²⁾ with their ground state (14 atoms, 4×4×4 k-mesh, 8×8×8 k-mesh for the field's response in a reduced basis): 17 min on 16 vCPUs (AMD EPYC).", "Together these used 5.7 vCPU-hours."]}}